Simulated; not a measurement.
{"formula": "BaPdZn2", "space_group": "Cmcm", "property": "plasma frequency and Fermi velocity", "method": {"name": "r²SCAN", "program": "The DFT code and BoltzTraP2 26.3.1", "known_error": "In our tests on 28 metals, its plasma frequencies missed the measured ones by 13% in the median and were mostly too high, most of all in the magnets Fe and FeSn, at 1.7 and 2.6 times the measured."}, "notes": ["BoltzTraP2 interpolated the bands from 3474 irreducible k-points. The sums over the Fermi surface are at 300 K, without spin–orbit coupling. The plasma frequency is Drude's, unscreened. All electrons are taken to have one mean free path λ, which isn't calculated. Correlations that make electrons heavier are left out."], "structure": {"cell": {"a": 4.208, "b": 11.588, "c": 7.7}, "sites": [["Ba", "4c", 0, 0.0484, 0.25], ["Pd", "4c", 0, 0.7818, 0.25], ["Zn", "8f", 0, 0.3135, 0.0595]], "relaxed_in": "r²SCAN", "starting_structure": "a calculated one from the Open Quantum Materials Database"}, "values": {"plasma_frequency_eV": 4.19, "rms_fermi_velocity_1e5_m_per_s": 5.79, "resistivity_times_mean_free_path_1e-16_ohm_m2": 17.7, "lowest_plasma_frequency_eV": 2.84, "highest_plasma_frequency_eV": 4.98, "resistivity_times_mean_free_path_along_best_axis_1e-16_ohm_m2": 12.5, "resistivity_times_mean_free_path_along_worst_axis_1e-16_ohm_m2": 32.1}, "ground_state": {"method": "r²SCAN", "program": "dft", "energy_above_hull_meV_per_atom": 0, "magnetic_order": "none"}, "notes_on_the_results": {"notes": ["The plasma frequency is 4.98 eV along a, 4.44 along c and 2.84 along b, with a root mean square of 4.19. On their own k-mesh, these sums have 0.47 states per eV and atom at the Fermi level.", "The resistivity times λ is 12.5 × 10⁻¹⁶ Ω m² along a, 17.2 along c and 32.1 along b, with a harmonic mean of 17.7."]}, "run_times": {"this_property": ["r²SCAN single point with band energies (8 atoms, 240 k-points, bands at 83 k-points): 22 s on 4 vCPUs (AMD EPYC).", "r²SCAN single point with band energies, 9 runs (8 atoms, 240 k-points): from 9 s (bands at 509 k-points) to 34 s (bands at 1,737 k-points) on 16 vCPUs (AMD EPYC), summing to 3.2 min.", "BoltzTraP2, band interpolation and Boltzmann transport, 4 runs (8 atoms): from 5 s (5 bands, 83 irreducible k-points) to 16 s (6 bands, 1,326 irreducible k-points) on 4 vCPUs (AMD EPYC), summing to 34 s.", "BoltzTraP2, band interpolation and Boltzmann transport (8 atoms, 6 bands, 3,474 irreducible k-points): 39 s on 32 vCPUs (AMD EPYC).", "Together these used 75 vCPU-minutes."]}}